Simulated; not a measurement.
{"formula": "Y2Ni3RuP4", "space_group": "P-4m2", "property": "electric field gradients and quadrupole couplings", "method": {"name": "r²SCAN", "program": "our DFT code", "known_error": "In our tests on 74 crystals, none a known magnet or with a U, 83 quadrupole couplings lay typically 10% from the measured ones, but small ones can be far off, and in four salts with nearly degenerate d orbitals Fe's Mössbauer splittings were mostly 1.6 to 3 times too large."}, "notes": ["The gradients are for atoms at rest. Vzz is the tensor's principal value of largest size. A coupling is the size of eQVzz/h, for the isotope's tabulated quadrupole moment Q (Stone, IAEA, INDC(NDS)-0833, 2021). A site's number counts its element's sites in the structure's order.", "The gradients are those of the magnetic state, whose order, uneven filling of the orbitals or slight distortion can give a site a gradient or an asymmetry that the structure's symmetry forbids. Where it makes a site's atoms differ, the largest is given. An NQR line leaves out the hyperfine field of that order, which would split it."], "caution": "Some of these results are doubtful; see the notes after them.", "values": {"sites": {"Y": {"Vzz_1e21_V_per_m2": 1.03, "asymmetry": 0.37}, "Ni1": {"Vzz_1e21_V_per_m2": -2.08, "asymmetry": 0.0, "Vzz_axis": "along c", "isotope": "61Ni", "quadrupole_coupling_size_MHz": 8.14, "highest_NQR_line_MHz": 4.07}, "Ni2": {"Vzz_1e21_V_per_m2": -1.49, "asymmetry": 0.15, "Vzz_axis": "at right angles to c", "isotope": "61Ni", "quadrupole_coupling_size_MHz": 5.82, "highest_NQR_line_MHz": 2.92}, "Ru": {"Vzz_1e21_V_per_m2": -7.57, "asymmetry": 0.0, "isotope": "101Ru", "quadrupole_coupling_size_MHz": 84.2, "highest_NQR_line_MHz": 25.3}, "P1": {"Vzz_1e21_V_per_m2": -5.08, "asymmetry": 0.0}, "P2": {"Vzz_1e21_V_per_m2": -4.75, "asymmetry": 0.0}, "P3": {"Vzz_1e21_V_per_m2": 1.87, "asymmetry": 0.23}}}, "structure": {"cell": {"a": 3.971, "c": 9.217}, "sites": [["Y", "2g", 0, 0.5, 0.2603], ["Ni", "1a", 0, 0, 0], ["Ni", "2g", 0, 0.5, 0.6154], ["Ru", "1b", 0.5, 0.5, 0], ["P", "1c", 0.5, 0.5, 0.5], ["P", "1d", 0, 0, 0.5], ["P", "2g", 0, 0.5, 0.8613]], "relaxed_in": "r²SCAN", "starting_structure": "a calculated one from the Alexandria database"}, "ground_state": {"method": "r²SCAN", "program": "our DFT code", "energy_above_hull_meV_per_atom": 64, "magnetic_order": "ferromagnetic", "kind_of_order_is_decided_in_this_method": false}, "notes_on_the_results": {"notes": ["By Löwdin's projections, Ni1's d orbitals hold 8.85 electrons, and dxy + dx²−y² − (dxz + dyz)/2 − dz² is −0.10, with z along the axis of Vzz; Ni2's d orbitals hold 8.86 electrons, and dxy + dx²−y² − (dxz + dyz)/2 − dz² is −0.03, with z along the axis of Vzz. These counts move charge from anions to cations, so they compare only between sites with like neighbours, and to about 0.03 electron. A positive imbalance makes Vzz more positive, but uneven p orbitals, which aren't counted, often outweigh it.", "The gradient at Ni1 and Ni2 is less sure than the known error says. In our repeats of gradients over 0.3 × 10²¹ V/m² that passed our other checks, our DFT code's and VASP's sizes differed by over a quarter at 17 of 48 sites of Ni and 12 of 44 of Ir, against 4% of all others.", "At Y, Ru, P1, P2 and P3, a coarser mesh of k-points may change the gradient by up to a quarter, or by 0.04 × 10²¹ V/m² where it is small.", "The remaining notes are on the crystal's structure and ground state.", "The magnetic order is undecided, since the lowest states are too close to rank with confidence. DFT often gives a metal weak moments that the real one lacks, so this one's may not be real."]}, "run_times": {"this_property": ["Our DFT code, r²SCAN single point with electric field gradients, 2 runs (10 atoms, spin-polarised): 48 s (1,280 k-points) and 79 s (2,700 k-points) on 16 vCPUs (AMD EPYC).", "Our DFT code, r²SCAN single point (10 atoms, 648 k-points, spin-polarised): 43 s on 16 vCPUs (AMD EPYC).", "Together these used 45 vCPU-minutes."]}}